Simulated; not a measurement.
{"formula": "In2V2O7", "space_group": "Cm", "property": "pair of antisites", "of": {"defect": "In and V on each other's sites", "charge": 0}, "method": {"name": "r²SCAN+U (U = 1 eV on V) supercell, relaxed in a fixed cell", "program": "dft", "known_error": "It wasn't checked against measurement; in our tests larger cells changed it by up to 0.52 eV, and may change it by more where the two atoms aren't neighbours or leave their sites."}, "notes": ["Only the neutral defect was calculated, though in a crystal with a gap a charged one may cost less.", "An element's sites are numbered in the order in which the structure lists them.", "The remaining notes are on the crystal's structure and ground state.", "The crystal's structure is within 0.1 Å of space group C2/m.", "r²SCAN+U can choose the wrong magnetic order, or give one to a crystal that really has none.", "A U can give moments to a compound with one d electron that really has none, as it does the metal SrVO₃, and VO₂, whose ions really pair.", "With a U, an order of the d orbitals can distort a crystal far more than it really does."], "caution": "The crystal's structure or ground state is in some doubt; see the notes after the results.", "structure": {"cell": {"a": 6.355, "b": 9.128, "c": 5.142, "beta": 100.13}, "sites": [["In", "4b", 0, 0.187, 0], ["V", "2a", 0.2478, 0, 0.6016], ["V", "2a", 0.7478, 0, 0.397], ["O", "2a", 0.0725, 0, 0.2741], ["O", "2a", 0.5008, 0, 0.5006], ["O", "2a", 0.9277, 0, 0.7229], ["O", "4b", 0.2301, 0.3325, 0.2127], ["O", "4b", 0.2712, 0.1662, 0.7982]], "relaxed_in": "r²SCAN+U (U = 1 eV on V)", "starting_structure": "a calculated one from the Alexandria database"}, "values": {"energy_to_exchange_two_nearby_atoms_eV": null}, "ground_state": {"method": "r²SCAN+U", "program": "dft", "energy_above_hull_meV_per_atom": 26, "magnetic_order": "ferromagnetic", "kind_of_order_is_decided_in_this_method": false}, "notes_on_the_results": {"notes": ["Its energy isn't settled. It changes the moments of atoms over 5.1 Å away by up to 0.6 μB, so the supercell has left the crystal's magnetic state. It changes how the orbitals are filled over 5.1 Å away, so the supercell has left the crystal's state. In a supercell of 66 atoms that repeats every 10.3 Å, the calculation gave 1.01 eV for the exchange of In–V2 (3.70 Å). The swap is set against the supercell relaxed without it, which lies 0.03 eV under the undistorted crystal. A lone swap's energy in this crystal may be very different, so nothing here counts as a value. A learned potential (PET-OMat) gave DFT its first guess.", "The remaining notes are on the crystal's structure and ground state.", "The crystal's relaxation began in space group C2/m with 11 atoms in the primitive cell, and didn't keep that symmetry.", "The magnetic order is undecided, since the lowest states are too close to rank with confidence.", "The gap depends on the order: in r²SCAN+U and on the same k-points, another state, with opposed spins and no net moment, has a gap that is 0.28 eV wider."]}, "run_times": {"this_property": ["The learned potential PET-OMat, relaxations of a supercell with an antisite pair (66 atoms, 6 defect positions): 92 s on 16 vCPUs (AMD EPYC).", "r²SCAN+U relaxation in a fixed cell, 9 runs (66 atoms, 3×3×3 k-mesh, spin-polarised): from 3.5 min (14 steps) to 26 min (25 steps) on 16 vCPUs, summing to 1.9 h.", "r²SCAN+U single point, 16 runs (66 atoms, spin-polarised): from 71 s (3×3×3 k-mesh) to 5.7 min (4×4×4 k-mesh) on 16 vCPUs, summing to 52 min.", "r²SCAN+U single point, 2 runs (11 atoms, spin-polarised): 52 s (162 k-points) and 96 s (384 k-points) on 4 vCPUs (Intel Xeon 6975P-C).", "Together these used 45 vCPU-hours.", "Its runs, timed or not, include those on the perfect crystal."]}}